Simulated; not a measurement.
{"formula": "Hg2Cr2TaSe6", "space_group": "C2/m", "property": "relaxed structure and formation energy", "method": {"name": "r²SCAN+rVV10", "program": "our DFT code"}, "notes": ["A learned potential took the relaxation's first steps, and DFT finished it. No distortion of lower symmetry was looked for, except any that an order of spins or orbitals brings, so the crystal may be unstable against one.", "The values with spin–orbit coupling rest on a further run, with no atom moved and the spins started along c. All the others leave it out. In our tests on six compounds, our DFT code and VASP differed by 0.01 eV per atom on average in the coupling's effect on the formation energy.", "The hull is built from a list of measured and predicted phases of these elements, in the same method. Most of those were relaxed by a learned potential and then loosely by DFT, which in a few left the potential's cell as it was.", "In our tests the cohesive energies of 22 transition metals missed by 0.4 eV per atom on average, and a compound carries its elements' errors in proportion.", "The states at the Fermi level are averaged over about 0.1 eV.", "A label such as Se1 counts that element's sites, in the structure's order.", "Our list of phases has no other structure of this formula, so none was compared.", "Without a U, r²SCAN+rVV10 can turn an insulating sulfide or selenide with moments into a metal, as r²SCAN did GaV₄S₈ in our tests, though most such metals had no gap in HSE06 either.", "r²SCAN+rVV10 can give a metal moments that are too large, or that the real one lacks, and can choose the wrong order."], "values": {"formation_energy_eV_per_atom": -0.599, "energy_above_hull_meV_per_atom": 100, "cohesive_energy_eV_per_atom": 3.65, "band_gap_eV": 0.0, "states_at_fermi_level_per_eV_per_atom": 0.35, "unenhanced_sommerfeld_coefficient_mJ_per_K2_per_mol_of_atoms": 0.82, "density_g_per_cm3": 7.19, "volume_Å3_per_atom": 24.36, "magnetic_order": "ferromagnetic", "kind_of_order_is_decided_in_this_method": true, "net_moment_μB_per_formula_unit": 5.34, "formation_energy_with_spin_orbit_eV_per_atom": -0.588, "band_gap_with_spin_orbit_eV": 0.0, "states_at_fermi_level_with_spin_orbit_per_eV_per_atom": 0.32, "dimensions_of_bonding": 3, "is_polar": false, "nearest_neighbours_Å": {"Cr–Se": 2.52, "Ta–Se": 2.57, "Hg–Se": 3.23}, "neighbours": {"Hg": "6 Se (2 at 3.23, 2 at 3.30 and 2 at 3.37 Å) and 1 Hg at 3.35 Å", "Cr": "6 Se (2 at 2.52 and 4 at 2.53 Å) [CrSe₆ octahedron]", "Ta": "6 Se at 2.57 Å [TaSe₆ octahedron]", "Se1": "2 Cr at 2.53 Å, 1 Ta at 2.57 Å and 2 Hg at 3.30 Å", "Se2": "2 Cr at 2.52 and 2.53 Å, 1 Ta at 2.57 Å and 2 Hg at 3.23 and 3.37 Å"}, "shortest_distances_of_other_pairs_Å": {"Cr–Ta": 3.54, "Cr–Cr": 3.54}, "lowest_mixture_of_other_formulas": [{"formula": "HgCr2Se4", "space_group": "Fd-3m", "share_of_atoms": 0.636, "formation_energy_eV_per_atom": -0.695, "structure_is_from": "the Materials Project"}, {"formula": "TaSe2", "space_group": "P6_3/mmc", "share_of_atoms": 0.273, "formation_energy_eV_per_atom": -0.938, "structure_is_from": "the Materials Project"}, {"formula": "Hg", "share_of_atoms": 0.091}], "energy_above_that_mixture_meV_per_atom": 100}, "structure": {"cell": {"a": 6.17, "b": 10.665, "c": 8.343, "beta": 102.5}, "sites": [["Hg", "4g", 0, 0.1569, 0], ["Cr", "4h", 0, 0.3316, 0.5], ["Ta", "2c", 0, 0, 0.5], ["Se", "4i", 0.2859, 0, 0.3173], ["Se", "8j", 0.2237, 0.1693, 0.6838]], "relaxed_in": "r²SCAN+rVV10", "before_relaxation": {"source": "a calculated one from the Alexandria database", "space_group": "C2/m", "cell": {"a": 6.063, "b": 10.517, "c": 9.648, "beta": 99.25}, "sites": [["Hg", "4g", 0, 0.1628, 0], ["Cr", "4h", 0, 0.3335, 0.5], ["Ta", "2c", 0, 0, 0.5], ["Se", "4i", 0.3018, 0, 0.338], ["Se", "8j", 0.2126, 0.1716, 0.6614]]}}, "notes_on_the_results": {"notes": ["Through its 6 Se, Hg shares edges with 3 Hg, 4 Cr and 2 Ta, and corners with 4 Cr and 2 Ta. Through its 6 Se, Cr shares edges with 4 Hg, 3 Cr and 3 Ta, and corners with 4 Hg. Through its 6 Se, Ta shares edges with 4 Hg and 6 Cr, and corners with 4 Hg.", "The crystal's strongest bonds, judged by their lengths, formed layers before its relaxation, and now form a three-dimensional network. A bond that joins them, Hg–Se, has shortened from 3.70 to 3.23 Å.", "The formation energy is relative to solid Hg, antiferromagnetic bcc Cr, bcc Ta and trigonal Se."], "on_the_method": {"known_error": "On compounds with a large volume per atom in our tests, it missed measured formation enthalpies by 0.06 eV per atom and volumes by 1.7% on average. Its competing phases and elements may have used any of our builds. Put on one zero, their energies agreed within 0.13 meV per atom in nine of ten, but about one magnetic run in fifty ended in another state."}}, "run_times": {"relaxation_and_ground_state": ["The learned potential PET-OMat, first guess at the structure, which DFT may not use (11 atoms): 8 s on 4 vCPUs (Intel Xeon).", "Our DFT code, r²SCAN+rVV10 single point (11 atoms, 40 k-points, spin-polarised): 37 s on 4 vCPUs (Intel Xeon).", "Our DFT code, r²SCAN+rVV10 single point, 20 runs (light settings): from 11 s (11 atoms, 192 k-points) to 1.8 min (44 atoms, 48 k-points, spin-polarised) on 16 vCPUs (Intel Xeon), summing to 17 min.", "Our DFT code, r²SCAN+rVV10 relaxation, 5 runs (spin-polarised): from 18 s (11 atoms, 144 k-points, 6 steps) to 3.0 min (22 atoms, 192 k-points, 5 steps) on 16 vCPUs, summing to 7.3 min.", "Our DFT code, r²SCAN+rVV10 single point with band energies (11 atoms, 384 k-points, bands at 222 k-points, spin-polarised): 37 s on 16 vCPUs (AMD EPYC).", "Our DFT code, r²SCAN+rVV10 single point with density of states (11 atoms, 81 k-points, 648-point k-mesh for the density of states, spin-polarised): 35 s on 16 vCPUs (Intel Xeon).", "Our DFT code, r²SCAN+rVV10+SOC single point with density of states (11 atoms, 81 k-points, 648-point k-mesh for the density of states): 2.2 min on 16 vCPUs (Intel Xeon).", "Together these used 7.5 vCPU-hours."]}}